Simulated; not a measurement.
{"formula": "ScTiIn", "space_group": "Cmcm", "property": "Bader charges", "method": {"name": "r²SCAN, with Bader's analysis of the density", "program": "our DFT code", "known_error": "In our tests on over 100 crystals, our DFT code's and VASP's mean charges of an element differed by 0.01 e in the median, and by about 0.3 e at most, in perchlorates, where our DFT code's match a calculation with all the electrons."}, "notes": ["A Bader charge is not an oxidation state: in a salt it's usually smaller, and in an alloy it also counts how the atoms share the space.", "Our own script averages the atoms' charges, and gives any maximum of the density on a bond between two like atoms of a non-metal or metalloid to those atoms.", "Electrons between the atoms, as in an electride, count as an atom's unless the density has a maximum there.", "The remaining notes are on the crystal's structure and ground state.", "A non-collinear magnetic order, of which none was calculated, may be lower.", "r²SCAN can give a metal moments that are too large, or that the real one lacks, and can choose the wrong order."], "caution": "The crystal's structure or ground state is in some doubt; see the notes after the results.", "structure": {"cell": {"a": 3.426, "b": 15.218, "c": 4.809}, "sites": [["Sc", "4c", 0, 0.0759, 0.25], ["Ti", "4c", 0, 0.7388, 0.25], ["In", "4c", 0, 0.3924, 0.25]], "relaxed_in": "r²SCAN", "starting_structure": "a calculated one from the Alexandria database"}, "values": {"mean_charges_e": {"Sc": 1.3, "Ti": 0.36, "In": -1.66}, "mean_basin_volumes_Å3": {"Sc": 13.4, "Ti": 17.5, "In": 31.7}}, "ground_state": {"method": "r²SCAN", "program": "our DFT code", "energy_above_hull_meV_per_atom": 31, "magnetic_order": "antiferromagnetic"}, "notes_on_the_results": {"notes": ["The remaining notes are on the crystal's structure and ground state.", "In its magnetic order, a distortion strains the crystal by up to 0.5% and shifts atoms by up to 0.06 Å, which is averaged out in the structure that is given."]}, "run_times": {"this_property": ["Our DFT code, r²SCAN single point with Bader charges (12 atoms, 480 k-points, spin-polarised): 52 s on 16 vCPUs (AMD EPYC)."]}}